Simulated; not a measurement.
{"formula": "Cu2InRuO6", "space_group": "C2/c", "property": "magnetic ground state among collinear orders", "method": {"name": "r²SCAN+U (U = 3 eV on Cu)", "program": "dft", "known_error": "It can choose the wrong order, or give one to a crystal that really has none, and on three antiferromagnets of divalent Cu in our tests, r²SCAN with a U made the strongest coupling 1.3 to 1.9 times the measured one. Its competing phases and elements may have used any of our builds. Put on one zero, their energies agreed within 0.13 meV per atom in nine of ten, but about one magnetic run in fifty ended in another state."}, "notes": ["The moments are spins alone, and a site's is that within a sphere whose radius is about 0.4 of its atom's shortest bond. That holds only a third to three quarters of a 4d or 5d ion's spin.", "A label such as O3 counts that element's sites, in the structure's order.", "Where Cu is beyond divalent, the gap and the moments can be false: r²SCAN with a U gave both to LaCuO₃, whose films are paramagnetic metals (Wang et al., arXiv:2504.07369, 2025)."], "caution": "Some of these results are doubtful; see the notes after them.", "structure": {"cell": {"a": 9.834, "b": 8.85, "c": 5.488, "beta": 95.74}, "sites": [["Cu", "8f", 0.1949, 0.0942, 0.2706], ["In", "4e", 0, 0.4072, 0.25], ["Ru", "4e", 0, 0.7836, 0.25], ["O", "8f", 0.1063, 0.2393, 0.0645], ["O", "8f", 0.1089, 0.3988, 0.6162], ["O", "8f", 0.1233, 0.0855, 0.6279]], "relaxed_in": "r²SCAN+U (U = 3 eV on Cu)", "starting_structure": "a calculated one from the Alexandria database"}, "values": {"magnetic_order": "antiferromagnetic", "kind_of_order_is_decided_in_this_method": true, "net_moment_μB_per_formula_unit": 0.0, "site_moments_μB": {"Cu": [0.57, -0.57], "Ru": [1.3, -1.3], "O3": [0.11, -0.11]}, "list_of_orders": [{"order": "the ground state's order (spins opposed in none of the Cu–Cu pairs at 3.26 Å, half of the Cu–Ru pairs at 3.39 Å and all at 3.45 Å)", "energy_meV_per_magnetic_atom": -0.3}, {"order": "spins opposed in none of the Cu–Cu pairs at 3.26 Å, 3/4 of the Cu–Ru pairs at 3.39 Å and all at 3.45 Å", "energy_meV_per_magnetic_atom": -0.1}, {"order": "Cu opposed to Ru (spins opposed in none of the Cu–Cu pairs at 3.26 Å, all of the Cu–Ru pairs at 3.39 Å and all at 3.45 Å)", "energy_meV_per_magnetic_atom": 0}, {"order": "spins opposed in all of the Cu–Cu pairs at 3.26 Å, all of the Cu–Ru pairs at 3.39 Å and none at 3.45 Å", "energy_meV_per_magnetic_atom": 50}]}, "ground_state": {"method": "r²SCAN+U", "program": "dft", "energy_above_hull_meV_per_atom": 115}, "notes_on_the_results": {"notes": ["By their coarse meshes of k-points, the list's energies can be several meV off.", "Spins are parallel out to 3.21 Å, and opposed in all of the Cu–Ru pairs at 3.35 Å and in half at 3.45 Å. The spins form alternating (100) layers, 1.1 to 1.9 Å apart.", "This is the lowest state found from 21 collinear starts. The list's distances and energies, per Cu or Ru atom, are from rougher runs with fewer k-points, on the structure relaxed from parallel spins. With the two compared states relaxed and with the full k-points, this state lies 2.3 meV per Cu or Ru atom below the state that parallel spins led to. Some spins of a parallel start turned over by themselves, so there is no relaxed parallel state to compare with. The list leaves out further states, from +35 up.", "The electrons with a U may settle in several states, and this is the lowest that a search found in this cell.", "The crystal has moments on Ru, which has no U, and in our tests on such compounds the gap in r²SCAN+U was typically a third of HSE06's.", "The ground state leaves out spin–orbit coupling, which is strong on Ru, and can change or remove the moments, and with them the order and any gap."]}}